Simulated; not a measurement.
{"formula": "C3H6AgClN4", "space_group": "Pnma", "property": "spin–orbit splittings at the band edges", "method": {"name": "r²SCAN with spin–orbit coupling", "program": "dft", "known_error": "In our tests on 11 semiconductors with no atom heavier than tellurium, r²SCAN's split-off energies were typically 5% under the measured ones (in Carrier and Wei, arXiv:cond-mat/0403409), while its gaps are usually too narrow, and its spin splittings have had only one test against measurement (Sakano et al., arXiv:1205.3005)."}, "notes": ["The bands, and so the gap, were made self-consistent with spin–orbit coupling, with no atom moved.", "The crystal has an inversion, which with time reversal keeps every level twofold, so no band's spins are split.", "Coordinates of k are in the reciprocal axes of the conventional cell.", "The remaining notes are on the crystal's structure and ground state.", "r²SCAN+rVV10 puts Cu's and Ag's filled d levels too high, so such a compound's gap is typically 0.6 to 1.1 eV too narrow, and can close."], "values": {"r²SCAN_gap_without_the_coupling_eV": 2.58, "r²SCAN_gap_with_the_coupling_eV": 2.56, "valence_top_at": "near k = (0.29, 0.46, 0.08)", "conduction_bottom_at": "near k = (0, 0.33, 0)", "valence_spin_splitting_meV": 0, "valence_spin_splitting_coefficient_α_eV_Å": 0, "conduction_spin_splitting_meV": 0, "conduction_spin_splitting_coefficient_α_eV_Å": 0}, "structure": {"cell": {"a": 6.886, "b": 6.206, "c": 15.028}, "sites": [["Ag", "4c", 0.0083, 0.25, 0.1577], ["C", "4c", 0.0241, 0.25, 0.0195], ["C", "4c", 0.1691, 0.25, 0.5289], ["C", "4c", 0.2639, 0.25, 0.8119], ["N", "4c", 0.1317, 0.25, 0.8869], ["N", "4c", 0.1887, 0.25, 0.9716], ["N", "4c", 0.378, 0.25, 0.5422], ["N", "4c", 0.4453, 0.25, 0.6246], ["H", "4c", 0.1415, 0.25, 0.4576], ["H", "4c", 0.1772, 0.25, 0.7517], ["H", "8d", 0.1087, 0.1054, 0.5593], ["H", "8d", 0.1471, 0.6045, 0.3149], ["Cl", "4c", 0.4265, 0.25, 0.1886]], "relaxed_in": "r²SCAN+rVV10", "starting_structure": "a measured one from the Crystallography Open Database"}, "ground_state": {"method": "r²SCAN+rVV10", "program": "dft", "energy_above_hull_meV_per_atom": 354, "magnetic_order": "none"}, "notes_on_the_results": {"notes": ["Without the coupling, neither edge is a threefold level that lies clear of the other bands, so no split-off energy is given."]}, "run_times": {"this_property": ["r²SCAN single point (60 atoms, 18 k-points): 22 s on 4 vCPUs (AMD EPYC).", "r²SCAN single point (60 atoms, 60 k-points): 10 s on 16 vCPUs (AMD EPYC).", "r²SCAN single point with band energies, 3 runs (60 atoms, 18 k-points): from 13 s (bands at 10 k-points) to 16 s (bands at 37 k-points) on 16 vCPUs (AMD EPYC), summing to 44 s.", "r²SCAN+SOC single point with band energies (60 atoms, 18 k-points, with a search for the band edges over many further k-points): 29 s on 16 vCPUs (AMD EPYC).", "Together these used 24 vCPU-minutes."]}}